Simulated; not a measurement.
{"formula": "AlTiO3", "space_group": "P1", "property": "refractive index and optical absorption", "method": {"name": "r²SCAN+U by independent particles, moved to HSE06's gap, without excitons, local fields, phonons or spin–orbit coupling", "program": "dft", "known_error": "We have no test on magnets, and in our tests on 54 other crystals with direct gaps over 1.2 eV, it missed the refractive index measured below the gap by 3% on average."}, "notes": ["In a magnet one shift for all transitions is crude, and those within an ion's own shell, which colour many such crystals, are missing.", "HSE06 can hold up moments and open a false gap in a compound that is really a metal, as many with one d electron or a mixed valence are.", "The onsets share the error of HSE06's gap. In our tests on seven magnetic oxides of Ti or V, HSE06's gap was 0.9 to 2.2 eV wider than the measured one.", "The remaining notes are on the crystal's structure and ground state.", "The crystal's structure is within 0.1 Å of space group P-1.", "r²SCAN+U can choose the wrong magnetic order, or give one to a crystal that really has none.", "A U can give moments to a compound with one d electron that really has none, as it does the metal SrVO₃, and VO₂, whose ions really pair.", "With a U, an order of the d orbitals can distort a crystal far more than it really does."], "values": {"refractive_index_at_long_wavelengths": 2.1, "electronic_permittivity": 4.43, "refractive_index_at_589_nm": 2.29, "refractive_index_at_589_nm_by_polarisation": {"at 46° from c": 2.02, "at 39° from a": 2.24, "at 3° from b": 2.59}, "birefringence_at_long_wavelengths": 0.278, "birefringence_at_589_nm": 0.565, "abbe_number": null, "onset_of_direct_absorption_at_1_per_μm_eV": 2.36, "onset_above_band_gap_eV": 0.07, "onset_of_direct_absorption_at_10_per_μm_eV": 2.83, "direct_absorption_at_589_nm_per_μm": 0, "efficiency_of_an_ideal_solar_cell_0.5_μm_thick_by_direct_absorption_percent": 14.4}, "structure": {"cell": {"a": 4.926, "b": 4.933, "c": 5.328, "alpha": 63.46, "beta": 63.83, "gamma": 60.2}, "sites": [["Al", "1a", 0, 0, 0], ["Al", "1a", 0.3038, 0.3044, 0.0909], ["Ti", "1a", 0.5147, 0.5011, 0.4851], ["Ti", "1a", 0.7854, 0.8113, 0.6061], ["O", "1a", 0.1069, 0.7061, 0.8117], ["O", "1a", 0.2078, 0.5893, 0.2889], ["O", "1a", 0.3817, 0.0916, 0.8098], ["O", "1a", 0.6009, 0.9258, 0.2712], ["O", "1a", 0.7113, 0.3762, 0.8073], ["O", "1a", 0.9366, 0.199, 0.2771]], "relaxed_in": "r²SCAN+U (U = 1.4 eV on Ti)", "starting_structure": "a calculated one from the Alexandria database"}, "ground_state": {"method": "r²SCAN+U", "program": "dft", "energy_above_hull_meV_per_atom": 33, "magnetic_order": "antiferromagnetic"}, "notes_on_the_results": {"notes": ["Every transition is moved up by 0.92 eV, which makes the least direct gap 2.34 eV, as in HSE06. The band gap in HSE06 is 2.29 eV, and without phonons nothing is absorbed between the two.", "The transition across r²SCAN+U's least direct gap is weak: its Kane energy 2|p|²/m is 0.03 eV, as a mean over polarisations. No transition at that point up to 3.0 eV higher has a mean Kane energy of 1 eV.", "Some polarisation reaches 1 per μm at 2.34 eV, and at 2.50 eV all of them do, a spread of 0.16 eV. The first polarisation lies at 8° from b and the last at 45° from c, 89° apart.", "Up to 9 eV, the mean ε₂, smoothed, has peaks of 5.9 at 3.0 eV and 0.25 at 4.8 eV.", "The mean index rises by 0.2372 from 656 to 486 nm, for an Abbe number of 5.5, which doesn't count, since the crystal absorbs at or near those wavelengths.", "Sunlight (AM1.5G) offers 9.0 mA/cm² above the band gap of 2.29 eV, of which a film 500 nm thick on a mirror, with no reflection at its front, absorbs 7.9. With only the radiative loss of a perfect absorber with that gap, a film's efficiency would be 14.4%.", "The remaining notes are on the crystal's structure and ground state.", "The crystal's relaxation began in space group R-3 with 10 atoms in the primitive cell, and didn't keep that symmetry."]}, "run_times": {"this_property": ["HSE06 single point with band energies (20 atoms, 48 k-points, bands at 2 k-points, spin-polarised): 1.8 min on 16 vCPUs (AMD EPYC).", "r²SCAN+U single point with independent-particle optics, 2 runs (20 atoms, 224 k-points, spin-polarised): 1.9 min (1 k-point for the optics, 45 empty bands) and 26 min (68 empty bands) on 16 vCPUs (AMD EPYC).", "Together these used 7.9 vCPU-hours."]}}